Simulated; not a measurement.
{"formula": "PtHg", "space_group": "P4/mmm", "property": "sound speeds, the Debye temperature, and rough estimates of the thermal conductivity", "method": {"name": "Christoffel's equation for sound, starting from the crystal as relaxed in AM05", "program": "VASP 6.6.1", "run_in": "AM05", "by_quantity": ["Debye temperature, longitudinal speed of sound, transverse speed of sound: AM05, from the elastic constants"], "in_general": "The elastic constants, from strained cells in the ground state's own method, give the speeds and the Debye temperature. Cahill's model gives the conductivity of a glass, and Slack's formula a rough one for the crystal, with no scattering calculated and the anharmonicity guessed from Poisson's ratio. In our test on 51 measured crystals, with r²SCAN's elastic constants, Slack's was typically off by a factor of 2.6, either way. The ground state's own program gives the stresses. Our own scripts fit the elastic constants to them, and apply the published formulas."}, "structure": {"cell": {"a": 2.974, "c": 3.863}, "sites": [["Pt", "1a", 0, 0, 0], ["Hg", "1d", 0.5, 0.5, 0.5]], "relaxed_in": "AM05", "starting_structure": "a measured one from the Crystallography Open Database"}, "values": {"longitudinal_sound_speed_of_a_polycrystal_in_km/s": 3.5, "shear_sound_speed_of_a_polycrystal_in_km/s": 1.5, "Debye_mean_of_the_sound_speeds_in_km/s": 1.69, "highest_sound_speed_in_any_direction_in_km/s": 3.61, "lowest_sound_speed_in_any_direction_in_km/s": 1.26, "acoustic_impedance_of_a_polycrystal_in_MRayl": 67.3, "Debye_temperature_from_the_elastic_constants_in_K": 195, "least_lattice_thermal_conductivity_at_300_K_by_Cahill's_model_in_W/(m_K)": 0.52, "lattice_thermal_conductivity_at_300_K_by_Slack's_formula_in_W/(m_K)": null}, "notes_on_the_results": {"notes": ["Sound, from the elastic constants by VASP's AM05: in a polycrystal 3.50 km/s lengthwise and 1.50 in shear, from a bulk modulus of 178 GPa, a shear modulus of 43.2 GPa and a density of 19.23 g/cm³. Its acoustic impedance is 67.3 MRayl.", "The three waves' speeds in km/s are 3.60, 1.62 and 1.26 along a; 3.40, 1.62 and 1.62 along c. Over all directions they range from 1.26 to 3.61.", "Debye temperature: 195 K, from a mean speed of 1.69 km/s, which is over the single crystal's directions and weights the slowest waves most.", "Cahill's model gives 0.52 W/(m K) at 300 K for the conductivity that its lattice would have as a glass, which is roughly the least that it could have.", "In AM05 it is a metal, whose electrons carry and scatter heat, so Slack's estimate is left out."]}, "run_times": {"this_calculation": ["The learned potential PET-OMat, finite-difference Hessian to precondition DFT's relaxation, 4 runs (2 atoms): 1 s each on 4 vCPUs (Intel Xeon), summing to 4 s.", "VASP, AM05 relaxation in a fixed cell for the elastic constants, 4 runs (2 atoms, 15,309 k-points, 1 step): 3.9 to 24 min each on 16 vCPUs, summing to 46 min.", "Together these used 12 vCPU-hours."]}}